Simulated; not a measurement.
{"formula": "Lu2(CN2)3", "space_group": "R-3c", "property": "effective masses", "method": {"name": "r²SCAN without spin–orbit coupling or phonons, as the bare bands' conductivity masses, averaged over each edge's carriers at 300 K", "program": "The DFT code and BoltzTraP2 26.3.1", "known_error": "In our tests against HSE06 with spin–orbit coupling, r²SCAN's mean masses were 8% off for the electrons of 12 semiconductors and 13% off for the holes of nine, which were mostly too light."}, "notes": ["A carrier's mass is the harmonic mean over directions.", "The distance to the next band is the least at one k-point, among the states within 0.1 eV of the edge.", "Coordinates of k are in the reciprocal axes of the conventional cell.", "The remaining notes are on the crystal's structure and ground state.", "The gap in r²SCAN is typically 20 to 30% too narrow, by our tests."], "structure": {"cell": {"a": 6.269, "c": 29.46}, "sites": [["Lu", "12c", 0, 0, 0.1641], ["C", "18e", 0.2965, 0, 0.25], ["N", "36f", 0.0042, 0.4099, 0.9559]], "relaxed_in": "r²SCAN", "starting_structure": "a measured one from the Crystallography Open Database"}, "values": {"electron_mass_mₑ": 2.1, "electron_masses_by_direction_mₑ": {"in the ab plane": 3.3, "along c": 1.2}, "electron_density_of_states_mass_mₑ": 6.5, "effective_density_of_conduction_states_at_300_K_per_cm3": 4.1e+20, "conduction_bottom_at": "near k = (0.26, 0, 0.44)", "distance_to_the_next_conduction_band_eV": 0.01, "hole_mass_mₑ": 2.1, "hole_masses_by_direction_mₑ": {"in the ab plane": 4.1, "along c": 1.1}, "hole_density_of_states_mass_mₑ": 7.8, "effective_density_of_valence_states_at_300_K_per_cm3": 5.5e+20, "valence_top_at": "near k = (0.12, 0.44, 1)", "distance_to_the_next_valence_band_eV": 0.0}, "ground_state": {"method": "r²SCAN", "program": "dft", "energy_above_hull_meV_per_atom": 0, "magnetic_order": "none"}, "run_times": {"this_property": ["r²SCAN single point with band energies, 6 runs (22 atoms, 32 k-points): from 9 s (bands at 28 k-points) to 33 s (bands at 320 k-points) on 16 vCPUs (AMD EPYC), summing to 2.1 min.", "r²SCAN single point with band energies (22 atoms, 32 k-points, bands at 2 k-points): 9 s on 4 vCPUs (AMD EPYC).", "BoltzTraP2, band interpolation and Boltzmann transport (22 atoms, 10 bands, 685 irreducible k-points): 24 s on 4 vCPUs (AMD EPYC).", "Together these used 35 vCPU-minutes."]}}